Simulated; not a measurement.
{"formula": "AsS5Cl", "space_group": "P1", "property": "orbital make-up of the electronic states", "method": {"name": "r²SCAN+rVV10, with Löwdin's projections of the states", "program": "our DFT code", "known_error": "In our tests on 61 crystals, our DFT code and VASP agreed within 0.05 eV on a centre and 1 point on a share nine times in ten, but another choice of orbitals often changes a share by 10 to 60% of itself, and typically moves a centre by 0.1 eV, or by 0.3 for an early metal's d and 0.7 for a metal's p."}, "notes": ["Our DFT code projects the states on free atoms' orbitals, made orthogonal by Löwdin's method, and our own script averages over energy, so counts and shares are approximate.", "A shell's centre is the mean energy of the middle 80% of its filled states, over all its element's atoms, and its marks are the means around their 10% and 90% points. Its count includes its share of the bonds, so a formally empty shell has one too.", "Energies are from the valence-band top, and states are counted down to −17 eV. A shell may have gaps between its marks, so its centre is a mean and needn't be a level. Weight in a distant band can pull a mark far out, and the centre too.", "The shares of the highest filled and the lowest empty state are means over any states that are degenerate with them. Those within 0.3 eV can differ, since a flatter band nearby can outweigh that state.", "The rest of the states lies in shells that aren't named, such as most elements' outer s, or in no orbital, as between the atoms.", "The remaining notes are on the crystal's structure and ground state.", "The gap in r²SCAN+rVV10 is typically 20 to 30% too narrow, by our tests."], "caution": "The crystal's structure or ground state is in some doubt; see the notes after the results.", "structure": {"cell": {"a": 4.901, "b": 6.178, "c": 6.682, "alpha": 96.63, "beta": 98.71, "gamma": 112.63}, "sites": [["As", "1a", 0, 0, 0], ["S", "1a", 0.1611, 0.6995, 0.9905], ["S", "1a", 0.1903, 0.6345, 0.5023], ["S", "1a", 0.24, -0.0195, 0.5116], ["S", "1a", 0.88, -0.0081, 0.3185], ["S", "1a", 0.9153, 0.5039, 0.7062], ["Cl", "1a", 0.4576, 0.2944, 0.0958]], "relaxed_in": "r²SCAN+rVV10", "starting_structure": "a calculated one from the Alexandria database"}, "values": {"filled_shells": {"As 4s": {"electrons_per_atom": 1.8, "centre_eV": -10.1, "lower_mark_eV": -15.9, "upper_mark_eV": -2.7}, "As 4p": {"electrons_per_atom": 2.6, "centre_eV": null, "lower_mark_eV": null, "upper_mark_eV": -1.1}, "S 3p": {"electrons_per_atom": 4.1, "centre_eV": null, "lower_mark_eV": null, "upper_mark_eV": -0.7}, "Cl 3p": {"electrons_per_atom": 5.3, "centre_eV": -3.24, "lower_mark_eV": -5.7, "upper_mark_eV": -1.7}}, "shares_within_0.3_eV_of_the_valence_band_top_percent": {"S 3p": 84, "As 4p": 9, "Cl 3p": 3, "As 4s": 1, "the rest": 4}, "shares_within_0.3_eV_of_the_conduction_band_bottom_percent": {"S 3p": 53, "As 4p": 22, "Cl 3p": 5, "As 4s": 1, "the rest": 19}, "shares_of_the_highest_filled_state_percent": {"S 3p": 83, "As 4p": 10, "Cl 3p": 2, "As 4s": 1, "the rest": 4}, "shares_of_the_lowest_empty_state_percent": {"S 3p": 43, "As 4p": 32, "Cl 3p": 7, "the rest": 17}}, "ground_state": {"method": "r²SCAN+rVV10", "program": "our DFT code", "energy_above_hull_meV_per_atom": 30, "magnetic_order": "none"}, "notes_on_the_results": {"notes": ["Part of As 4p lies far down, among the s bands, which pull its lower mark down to −12.7 eV, and can pull its centre too, which comes out at −4.50 eV, so neither is given as a value.", "Part of S 3p lies far down, among the s bands, which pull its lower mark down to −8.9 eV, and can pull its centre too, which comes out at −3.40 eV, so neither is given as a value.", "The remaining notes are on the crystal's structure and ground state.", "The crystal's relaxation moved far from the starting structure."]}, "run_times": {"this_property": ["Our DFT code, r²SCAN+rVV10 single point with density of states (7 atoms, 120 k-points, 1,170-point k-mesh for the density of states): 62 s on 16 vCPUs (Intel Xeon)."]}}